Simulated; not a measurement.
{"conductor": "CuAl2 (θ phase)", "grain_boundary": "asymmetric 32° boundary (-3 -2 3)/(-1 -3 8)", "series": ["Asymmetric high-angle grain boundaries in CuAl2 (θ phase)"], "method_of_the_energies": "Plane-wave PAW DFT in our DFT code, at 0 K, without vibrations or spin–orbit coupling. The periodic cell has 318 atoms, and two boundaries about 15 Å apart, which an inversion makes alike. r²SCAN relaxed its atoms (to 0.015 eV/Å, on a coarser mesh, and without the program's test for saddles) and its third vector. The energies are single points on a mesh of 64 k-points in the whole zone, in 2 layers along the normal, with a Gaussian smearing of 0.15 eV extrapolated to none, and with the search for lower electronic states on. Those in PBEsol and RPBE are on r²SCAN's structures, scaled evenly to each method's own bulk volume. The plane waves fade out smoothly around 450 eV in r²SCAN, 450 eV in PBEsol and 450 eV in RPBE. The boundary's energy is the excess over the perfect crystal, strained as each grain is, on the same k-points in the plane, so that much of their error cancels.", "method_of_the_resistance": "Landauer transmission at zero bias between two semi-infinite perfect crystals, from plane-wave PAW DFT in our DFT code, in r²SCAN, PBEsol and LAK (the meta-GGA of Lebeda, Aschebrock and Kümmel), all on one structure. The junction's potential comes from a slab of 471 atoms, with about 15 Å or more of each crystal, k-points that span 38 Å or more, a Gaussian smearing of 0.1 eV and no search for lower electronic states. Each crystal's potential comes from a bulk run of its own. The plane waves fade out smoothly around 450 eV in r²SCAN, 360 eV in PBEsol and 570 eV in LAK. The conductance per area, G, is averaged over the electrons' energies at 300 K, with the atoms at rest, and is summed over 32 inequivalent k-points in r²SCAN, on a fixed mesh of 10×6. With G₁ and G₂ the perfect crystals' ballistic conductances, the specific resistance is 1/G − (1/G₁ + 1/G₂)/2, a formula that takes the arriving electrons' directions to be randomised. 1 fΩ m² is 10⁻¹⁵ Ω m². The junction is one boundary of the periodic cell, cut midway to the next on each side, and not relaxed again. The program's second, refined self-consistent run was left out.", "structure_found_by": "Learned potentials only proposed the structures. 4 independent searches, and one more from their best, made 9,019 trials on the learned NEP89 and PET-MAD-XS, many with annealing, that varied the grains' slide and the boundary's number of atoms, and exchanged unlike atoms, at the crystal's own composition. The learned PET-MAD ranked the best, and another learned potential annealed the lowest again. r²SCAN relaxed 19 candidates, and this is the lowest that ended soundly, as the relaxation's mesh ranked them. No larger repeat was tried, and the search kept the boundary to a layer about 10 Å thick.", "tests": "These tests began from our usual meshes, which have a single layer of k-points along the normal. We tested one randomly drawn high-angle boundary in each of nine conductors, in r²SCAN. Grains about 1.7 times as thick changed the energy by at most 3%. Outside MoSi2, they changed the resistance by 4% in Cu and by under 2% in the rest. In six, 18 Å of each crystal in place of 11, and a finer sum over k-points, each changed the resistance by under 1%. MoSi2's changed by 7% with a longer slab and by 2% with a finer sum. Searches twice as long, from other seeds, changed the energy by at most 1.9% for eight boundaries in elemental metals and eight in compounds, but two of their resistances by 5 and 9%. For one boundary each in CoAl, RhAl, IrAl, NiSi and NiSi2, 22 Å of each crystal in place of 15 changed the resistance by at most 0.4%, though a crystal's potential had strayed by up to 0.5 eV. On 15 ordered grain boundaries in 11 conductors, 25 Å of each crystal in the slab changed the resistance by at most 0.5%. As a second code, SIESTA with TBtrans repeated 21 of our smaller general boundaries and faults in PBEsol, on the same structures and by the same formula. Of those, 9 had guests, and all were drawn at random. Our DFT code's whole resistance differed from SIESTA's by a median 0.9%, and by at most 19%.", "lab_check": "We found no usable measurement of the resistance of a boundary or fault in such a compound. On elemental metals' clean boundaries this method missed its lab check, as in earlier studies, since real polycrystals resisted up to several times as much. These energies haven't been compared with measurements.", "geometry": {"chosen": "At random, from the boundaries with unlike planes on the two sides that fit a small periodic cell, are turned by over 15° and lie over 10° from a symmetric one. It stands for a general boundary, but isn't a draw from a real film's.", "lower grain": {"plane": "(-3 -2 3)", "along_x": "[1 -3 -1]"}, "upper grain": {"plane": "(-1 -3 8)", "along_x": "[1 -3 -1]"}, "disorientation_deg": 32, "that_smallest_equivalent_rotation's_axis_from_the_boundary's_normal_deg": 90, "largest_strain_of_either_grain_in_the_plane_percent": 0.44, "r²SCAN_lattice_constants_A": [6.001, 6.001, 4.8]}, "doubts": ["Some of these results are doubtful; see the notes after them."], "energy_J_m2": {"r²SCAN": 0.44, "PBEsol": 0.47, "RPBE": 0.38}, "resistance": {"r²SCAN": {"specific_resistance_fOhm_m2": 1.0, "conductance_per_fOhm_m2": 0.5019, "perfect_crystal's_ballistic_conductance_per_fOhm_m2": {"lower grain": 0.966, "upper grain": 1.06}, "percent_of_channels_reflected": {"lower grain": 48.1, "upper grain": 52.8}, "percent_that_must_reflect_for_want_of_a_channel_at_the_same_wavevector_of_this_cell": {"lower grain": 1.0, "upper grain": 10.0}, "change_in_the_resistance_on_every_other_k_point_percent": 4.1}, "PBEsol": {"specific_resistance_fOhm_m2": 0.938, "conductance_per_fOhm_m2": 0.5281, "perfect_crystal's_ballistic_conductance_per_fOhm_m2": {"lower grain": 1.0, "upper grain": 1.1}, "percent_of_channels_reflected": {"lower grain": 47.2, "upper grain": 51.8}, "percent_that_must_reflect_for_want_of_a_channel_at_the_same_wavevector_of_this_cell": {"lower grain": 1.0, "upper grain": 9.0}, "change_in_the_resistance_on_every_other_k_point_percent": 4.2}, "LAK": {"specific_resistance_fOhm_m2": 1.05, "conductance_per_fOhm_m2": 0.4865, "perfect_crystal's_ballistic_conductance_per_fOhm_m2": {"lower grain": 0.948, "upper grain": 1.04}, "percent_of_channels_reflected": {"lower grain": 48.7, "upper grain": 53.2}, "percent_that_must_reflect_for_want_of_a_channel_at_the_same_wavevector_of_this_cell": {"lower grain": 1.0, "upper grain": 10.0}, "change_in_the_resistance_on_every_other_k_point_percent": 3.5}}, "its_range_across_methods_as_percent_of_their_mean": 11.0, "resistivity_that_one_such_boundary_across_a_line_every_10_nm_would_add_uOhm_cm": {"r²SCAN": 10.0, "PBEsol": 9.38, "LAK": 10.5}, "resistance_over_that_of_a_wall_that_scatters_every_electron_at_random": {"r²SCAN": 1.0, "PBEsol": 0.98, "LAK": 1.0}, "copper_by_the_same_methods": {"of": "the mean of six asymmetric high-angle grain boundaries", "specific_resistance_fOhm_m2": {"r²SCAN": 0.185, "PBEsol": 0.184, "LAK": 0.19}, "this_one's_over_that": {"r²SCAN": 5.4, "PBEsol": 5.1, "LAK": 5.5}}, "another_form_of_this_boundary": {"about": "In r²SCAN, the highest form on which one of the searches ended, as the relaxation's mesh ranked them.", "energy_J_m2": 0.46, "specific_resistance_fOhm_m2": 0.978}, "the_boundary": {"about": "In r²SCAN, against the perfect crystal with as many atoms. An atom is disturbed if its dozen or so nearest neighbours lie, as a root mean square, over 0.24 Å from their places on either side, where one of the wrong element counts as missing.", "repeat's_area_A2": 150.5, "excess_volume_A3_per_A2": 0.08, "disturbed_atoms_per_nm2": 43.9, "thickness_of_their_layer_A": 7.8, "change_in_pairs_within_2.96_A_per_nm2": {"Al–Al": 24.6, "Al–Cu": -0.7, "Cu–Cu": 0.0}, "shortest_distances_A": {"Al–Al": {"here": 2.59, "in_the_bulk": 2.7}, "Al–Cu": {"here": 2.39, "in_the_bulk": 2.56}, "Cu–Cu": {"here": 2.37, "in_the_bulk": 2.4}}, "roomiest_hole's_distance_to_its_atoms_A": {"here": 2.11, "in_the_bulk": 1.85}}, "structure": {"repeat_in_the_plane_A": [[9.7878, 0.0, 0.0], [1.2888, 15.3746, 0.0]], "lower_crystal": {"fills_the_heights_below_A": 0.0, "vectors_A": [[-0.6444, -7.6873, 0.0], [9.7878, 0.0, 0.0], [3.0831, 3.6034, 1.1504]], "atoms_A": [["Cu", 3.376, 2.822, 0.287], ["Cu", 2.79, 4.385, 2.013], ["Al", 0.325, 3.089, -2.637], ["Al", 4.586, 5.079, 0.337], ["Al", 3.418, 3.672, -2.118], ["Al", 1.492, 4.496, -0.182]]}, "atoms_between_A": [["Al", 9.593, 10.866, 0.158], ["Al", 8.925, 3.191, 0.167], ["Cu", 4.033, 10.504, 0.294], ["Cu", 3.375, 2.841, 0.304], ["Al", 5.238, 12.749, 0.34], ["Al", 4.57, 5.089, 0.351], ["Al", 9.565, 13.897, 0.798], ["Al", 8.92, 6.219, 0.8], ["Cu", 9.5, 0.783, 0.859], ["Cu", 10.142, 8.464, 0.871], ["Al", 4.572, 8.097, 0.968], ["Al", 3.919, 0.426, 0.974], ["Al", 2.876, 14.478, 1.322], ["Al", 2.228, 6.801, 1.358], ["Cu", 7.094, 14.109, 1.416], ["Cu", 6.448, 6.419, 1.441], ["Al", 7.016, 0.99, 1.445], ["Al", 7.678, 8.666, 1.494], ["Al", 1.581, 2.144, 1.963], ["Al", 2.237, 9.805, 1.97], ["Cu", 3.445, 12.064, 2.026], ["Cu", 2.782, 4.402, 2.045], ["Al", 6.986, 4.001, 2.088], ["Al", 7.665, 11.687, 2.096], ["Al", 5.322, 10.388, 2.487], ["Al", 4.632, 2.727, 2.543], ["Cu", 8.893, 2.344, 2.559], ["Cu", 9.558, 10.031, 2.58], ["Al", 10.75, 12.276, 2.594], ["Al", 10.117, 4.609, 2.618], ["Al", 5.304, 13.441, 3.097], ["Cu", 5.201, 0.334, 3.139], ["Al", 4.641, 5.742, 3.141], ["Cu", 5.864, 7.976, 3.166], ["Al", 10.718, 15.306, 3.235], ["Al", 10.111, 7.642, 3.305], ["Al", 8.375, 13.994, 3.592], ["Al", 7.781, 6.31, 3.605], ["Cu", 2.83, 13.65, 3.71], ["Al", 2.761, 0.542, 3.783], ["Cu", 2.193, 5.981, 3.792], ["Al", 3.383, 8.211, 3.807], ["Al", 7.047, 1.644, 4.188], ["Cu", 8.28, 3.89, 4.251], ["Al", 7.763, 9.312, 4.253], ["Cu", 8.949, 11.552, 4.314], ["Al", 3.401, 11.236, 4.421], ["Al", 2.761, 3.596, 4.507], ["Al", 0.407, 2.274, 4.741], ["Al", 1.053, 9.913, 4.856], ["Al", 6.473, 11.798, 4.864], ["Cu", 5.311, 9.545, 4.896], ["Al", 5.773, 4.092, 4.907], ["Cu", 4.61, 1.881, 5.007], ["Al", 10.755, 12.995, 5.295], ["Al", 10.137, 5.302, 5.345], ["Cu", 2.225, 15.254, 5.391], ["Al", 6.471, 14.858, 5.505], ["Al", 5.856, 7.062, 5.541], ["Cu", 1.55, 7.561, 5.565], ["Al", 4.076, 13.6, 5.944], ["Cu", 8.282, 13.17, 5.96], ["Cu", 7.721, 5.417, 5.985], ["Al", 8.209, 0.007, 5.992], ["Al", 3.354, 5.845, 6.096], ["Al", 8.884, 7.78, 6.102], ["Al", 3.529, 8.905, 6.47], ["Al", 2.707, 1.282, 6.529], ["Al", 8.006, 2.814, 6.545], ["Cu", 4.707, 11.222, 6.588], ["Al", 9.018, 10.821, 6.806], ["Cu", 3.874, 3.48, 6.886], ["Al", 2.188, 11.475, 7.067], ["Al", 6.535, 9.372, 7.07], ["Cu", 0.279, 1.456, 7.133], ["Al", 1.405, 3.768, 7.213], ["Al", 5.574, 1.533, 7.377], ["Cu", 1.155, 9.209, 7.471], ["Al", 6.361, 12.905, 7.475], ["Al", 5.852, 4.747, 7.487], ["Al", 1.854, 14.283, 7.629], ["Cu", 4.808, 7.045, 7.837], ["Cu", 7.285, 6.886, 7.882], ["Al", 0.938, 6.656, 7.898], ["Al", 9.066, 13.371, 8.208], ["Al", 8.588, 4.768, 8.26], ["Cu", 8.668, 8.858, 8.473], ["Cu", 3.835, 12.903, 8.483], ["Al", 4.931, 15.224, 8.522], ["Al", 8.268, 0.929, 8.627], ["Al", 3.278, 5.184, 8.91], ["Al", 2.978, 8.194, 8.926], ["Al", 5.12, 10.72, 8.971], ["Cu", 6.873, 2.988, 9.016], ["Cu", 7.401, 14.94, 9.082], ["Cu", 2.662, 10.61, 9.303], ["Al", 0.984, 2.172, 9.348], ["Al", 8.073, 11.071, 9.484], ["Al", 6.274, 8.431, 9.553], ["Cu", 0.843, 4.821, 9.599], ["Al", 4.364, 2.801, 9.708], ["Al", 10.68, 12.18, 9.846], ["Cu", 6.223, 12.771, 9.895], ["Al", 6.409, 5.41, 10.0], ["Al", 2.706, 14.632, 10.128], ["Al", 8.823, 6.734, 10.156], ["Al", 0.775, 9.158, 10.206], ["Cu", 9.973, 14.547, 10.336], ["Cu", 4.48, 6.932, 10.377], ["Al", 8.747, 3.438, 10.772], ["Cu", 2.685, 1.222, 10.833], ["Al", 3.85, 12.323, 10.872], ["Al", 6.922, 1.005, 10.959], ["Cu", 8.19, 9.026, 10.969], ["Al", 5.885, 15.056, 11.013], ["Al", 1.967, 6.778, 11.025], ["Al", 3.926, 9.368, 11.2], ["Cu", 6.295, 3.322, 11.411], ["Al", 8.155, 13.199, 11.502], ["Al", 2.095, 3.619, 11.52], ["Al", 6.271, 10.672, 11.576], ["Cu", 1.991, 10.91, 11.678], ["Al", 0.096, 1.118, 11.696], ["Al", 4.39, 4.94, 11.917], ["Cu", 10.003, 5.298, 11.976], ["Al", 6.374, 7.491, 12.091], ["Al", 9.334, 10.884, 12.272], ["Al", 1.428, 13.342, 12.302], ["Cu", 5.733, 12.999, 12.321], ["Al", 4.491, 1.889, 12.547], ["Cu", 3.873, 7.325, 12.677], ["Al", 7.563, 5.156, 12.677], ["Cu", 9.401, 15.021, 12.726], ["Al", 3.782, 14.62, 12.745], ["Al", 9.44, 7.702, 12.746], ["Al", 1.967, 8.965, 13.226], ["Cu", 2.046, 1.667, 13.231], ["Cu", 7.589, 9.384, 13.296], ["Al", 7.625, 2.076, 13.381], ["Al", 3.912, 11.49, 13.418], ["Al", 6.944, 14.9, 13.522], ["Al", 9.975, 3.341, 13.65], ["Al", 2.067, 5.878, 13.693], ["Cu", 5.734, 3.708, 13.727], ["Cu", 1.43, 11.396, 13.948], ["Al", 5.118, 9.187, 13.951], ["Al", 7.022, 11.772, 14.071], ["Cu", 9.42, 5.718, 14.326], ["Al", 0.223, 0.197, 14.36], ["Al", 9.358, 13.062, 14.413], ["Al", 3.235, 3.559, 14.414], ["Al", 5.198, 6.097, 14.434], ["Cu", 5.119, 13.424, 14.584], ["Al", 7.544, 7.393, 14.848], ["Cu", 3.301, 7.742, 14.978], ["Al", 9.429, 9.937, 14.988], ["Cu", 7.561, 0.073, 15.04], ["Al", 3.298, 0.437, 15.16], ["Al", 2.64, 13.278, 15.212]], "upper_crystal": {"fills_the_heights_above_A": 15.291, "vectors_A": [[9.7878, 0.0, 0.0], [1.2888, 15.3746, 0.0], [-1.853, -5.6617, 0.573]], "atoms_A": [["Cu", 1.462, 11.387, 13.859], ["Cu", 0.874, 11.8, 16.15], ["Al", -1.591, 13.142, 11.484], ["Al", 2.679, 13.265, 15.087], ["Al", 1.506, 13.366, 12.243], ["Al", -0.418, 13.042, 14.328]]}}, "notes_on_the_results": {"doubts": ["Atoms in the middle between the two boundaries lie up to 0.2 Å from the crystal's sites, so the junction is strained where it meets the perfect crystals, and a longer cell may give other values.", "In r²SCAN and PBEsol: a crystal's potential in the slab strays from its bulk's by over 0.15 eV somewhere, so the slab may be too short."]}, "run_times": ["r²SCAN relaxation of the bulk, in our DFT code (6 atoms): 52 s on 16 vCPUs (AMD EPYC).", "r²SCAN relaxation of the two strained crystals, in our DFT code (6 atoms): 35 s on one H100.", "search for the boundary's low forms, on the learned potentials NEP89, PET-MAD-XS and PET-MAD, 5 runs: 7,945 to 8,070 s each on 32 vCPUs (AMD EPYC, Intel Xeon).", "anneals by molecular dynamics, and relaxations with a learned potential, and not DFT, 3 runs (318 to 342 atoms): 699 to 728 s each on one shared H100.", "r²SCAN relaxation of a form of the boundary, in our DFT code, 19 runs (318 to 342 atoms): 487 to 1,672 s each on 32 vCPUs (AMD EPYC, Intel Xeon).", "r²SCAN single points of the grains' perfect crystals, in our DFT code (6 atoms): 49 s on 16 vCPUs (Intel Xeon).", "r²SCAN single point of the bicrystal, in our DFT code, 2 runs (318 to 342 atoms): 104 to 120 s each on one H100.", "r²SCAN single points of the grains' perfect crystals, in our DFT code (6 atoms): 23 s on one H100.", "PBEsol relaxation of the bulk, in our DFT code (6 atoms): 36 s on 16 vCPUs (AMD EPYC).", "PBEsol single point of the bicrystal, in our DFT code (318 atoms): 60 s on one H100.", "PBEsol single points of the grains' perfect crystals, in our DFT code (6 atoms): 32 s on one H100.", "RPBE relaxation of the bulk, in our DFT code (6 atoms): 35 s on 16 vCPUs (AMD EPYC).", "RPBE single point of the bicrystal, in our DFT code (318 atoms): 74 s on one H100.", "RPBE single points of the grains' perfect crystals, in our DFT code (6 atoms): 14 s on one H100.", "r²SCAN transmission in our DFT code, 2 runs (471 to 483 atoms): 269 to 270 s each on one H100.", "PBEsol transmission in our DFT code (471 atoms): 186 s on one H100.", "LAK transmission in our DFT code (471 atoms): 623 s on one H100."]}